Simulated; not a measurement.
{"formula": "Ca4MgIn5", "space_group": "P4/mmm", "property": "relaxed structure and formation energy", "method": {"name": "r²SCAN", "program": "dft", "known_error": "On alloys and other crystals with few anions or none in our tests, it missed measured formation enthalpies by 0.05 eV per atom and volumes by 1.5% on average. Its competing phases and elements may have used any of our builds. Put on one zero, their energies agreed within 0.13 meV per atom in nine of ten, but about one magnetic run in fifty ended in another state."}, "notes": ["A learned potential took the relaxation's first steps, and DFT finished it. No distortion of lower symmetry was looked for, except any that an order of spins or orbitals brings, so the crystal may be unstable against one.", "The hull is built from a list of measured and predicted phases of these elements, in the same method. Most of those were relaxed by a learned potential and then loosely by DFT, which in a few left the potential's cell as it was.", "The states at the Fermi level are averaged over about 0.1 eV.", "A label such as Ca1 counts that element's sites, in the structure's order.", "The formation energy is relative to fcc Ca, hcp Mg and tetragonal In.", "Our list of phases has no other structure of this formula, so none was compared."], "values": {"formation_energy_eV_per_atom": -0.492, "energy_above_hull_meV_per_atom": 46, "cohesive_energy_eV_per_atom": 2.7, "band_gap_eV": 0.0, "states_at_fermi_level_per_eV_per_atom": 0.42, "unenhanced_sommerfeld_coefficient_mJ_per_K2_per_mol_of_atoms": 0.98, "density_g_per_cm3": 4.66, "volume_Å3_per_atom": 27.06, "magnetic_order": "none", "dimensions_of_bonding": 3, "is_polar": false, "nearest_neighbours_Å": {"Mg–In": 3.11, "Ca–In": 3.3}, "neighbours": {"Ca1": "8 In (4 at 3.34 and 4 at 3.35 Å), 1 Mg at 3.72 Å and 4 Ca at 3.73 Å", "Ca2": "8 In at 3.30 Å and 4 Ca at 3.73 Å", "Mg": "8 In at 3.11 Å, 2 Ca at 3.72 Å and 4 Mg at 3.73 Å", "In1": "8 Ca at 3.30 Å and 4 In at 3.73 Å", "In2": "4 Mg at 3.11 Å, 5 In (1 at 3.30 and 4 at 3.73 Å) and 4 Ca at 3.35 Å", "In3": "8 Ca (4 at 3.30 and 4 at 3.34 Å) and 4 In at 3.73 Å"}, "lowest_mixture_of_other_formulas": [{"formula": "CaIn", "space_group": "I4/mmm", "share_of_atoms": 0.4, "formation_energy_eV_per_atom": -0.586, "structure_is_from": "the Materials Project"}, {"formula": "CaIn2", "space_group": "P6_3/mmc", "share_of_atoms": 0.3, "formation_energy_eV_per_atom": -0.594, "structure_is_from": "the Materials Project"}, {"formula": "CaMgIn", "space_group": "P-62m", "share_of_atoms": 0.3, "formation_energy_eV_per_atom": -0.419, "structure_is_from": "OQMD"}], "energy_above_that_mixture_meV_per_atom": 46}, "structure": {"cell": {"a": 3.726, "c": 19.491}, "sites": [["Ca", "2g", 0, 0, 0.1907], ["Ca", "2g", 0, 0, 0.3979], ["Mg", "1a", 0, 0, 0], ["In", "1d", 0.5, 0.5, 0.5], ["In", "2h", 0.5, 0.5, 0.0846], ["In", "2h", 0.5, 0.5, 0.2962]], "relaxed_in": "r²SCAN", "before_relaxation": {"source": "a calculated one from the Alexandria database", "space_group": "P4/mmm", "cell": {"a": 3.781, "c": 19.269}, "sites": [["Ca", "2g", 0, 0, 0.1915], ["Ca", "2g", 0, 0, 0.3978], ["Mg", "1a", 0, 0, 0], ["In", "1d", 0.5, 0.5, 0.5], ["In", "2h", 0.5, 0.5, 0.0853], ["In", "2h", 0.5, 0.5, 0.2961]]}}, "notes_on_the_results": {"notes": ["The relaxed crystal is itself among the listed phases, one from Alexandria.", "No lower state came from starting with parallel or opposed spins."]}, "run_times": {"relaxation_and_ground_state": ["The learned potential PET-MAD, first guess at the structure, which DFT may not use (10 atoms): 14 s on 4 vCPUs (AMD EPYC).", "r²SCAN single point, 7 runs (10 atoms): from 10 s (128 k-points, light settings) to 31 s (128 k-points, spin-polarised, light settings) on 4 vCPUs (AMD EPYC), summing to 2.2 min.", "r²SCAN single point, 5 runs (20 atoms, spin-polarised, light settings): from 11 s to 15 s (both of those: 64 k-points) on 16 vCPUs (AMD EPYC), summing to 62 s.", "r²SCAN relaxation, 2 runs (10 atoms): 11 s (144 k-points, 4 steps) and 18 s (507 k-points, 5 steps) on 16 vCPUs (AMD EPYC).", "r²SCAN single point with band energies (10 atoms, 162 k-points, bands at 100 k-points): 12 s on 16 vCPUs (AMD EPYC).", "Together these used 37 vCPU-minutes."]}}